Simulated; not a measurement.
{"series": "Au in silicides, on a metal's site", "what_changes": "the host", "about": "These values are gathered from the members' own records, and the series may have further members that aren't given here. A pair of members is compared in the methods that have both. The methods disagree on it if two put it in opposite orders, each by more than any stated margin, and it's otherwise too close to tell if one is within that margin. Signs are counted likewise. A percentage is null where the mean size is within the margin. Agreement between methods doesn't show that they're right.", "quantities": [{"quantity": "the solution energy from the guest's element, with the replaced atom going to its own pure element, in eV", "methods_and_checks": [{"for": ["C49 TiSi₂ (Ti site)", "TiSi (Ti site)", "TiSi₂ (Ti site)", "Ti₅Si₃ (Ti site)", "CoSi₂ (Co site)", "NiSi (Ni site)", "NiSi₂ (Ni site)", "Ni₃Si (Ni site)", "ZrSi₂ (Zr site)", "NbSi₂ (Nb site)", "MoSi₂ (Mo site)", "Mo₃Si (Mo site)", "CsCl-type RuSi (Ru site)", "RhSi (Rh site)", "Pd₂Si (Pd site)", "TaSi₂ (Ta site)", "WSi₂ (W site)", "IrSi (Ir site)"], "about": "Calculated in the DFT code at 0 K, at r²SCAN's structures, which began from a learned potential's search. The other methods are single points. These solution energies haven't been checked against measurements."}, {"for": ["VSi₂ (V site)", "CoSi (Co site)"], "about": "The other methods are single points. These solution energies haven't been checked against measurements."}], "members": [{"member": "C49 TiSi₂ (Ti site)", "r²SCAN": 4.63, "PBEsol": 4.42, "RPBE": 4.14, "optB86b-vdW": 4.31}, {"member": "TiSi (Ti site)", "r²SCAN": 3.5, "PBEsol": 3.22, "RPBE": 3.13, "optB86b-vdW": 3.23}, {"member": "TiSi₂ (Ti site)", "r²SCAN": 3.23, "PBEsol": 2.94, "RPBE": 2.94, "optB86b-vdW": 2.96}, {"member": "Ti₅Si₃ (Ti site)", "r²SCAN": 1.46, "PBEsol": 1.22, "RPBE": 1.27, "optB86b-vdW": 1.23}, {"member": "VSi₂ (V site)"}, {"member": "CoSi (Co site)"}, {"member": "CoSi₂ (Co site)", "r²SCAN": 1.8, "PBEsol": 1.96, "RPBE": 1.86, "optB86b-vdW": 1.99}, {"member": "NiSi (Ni site)", "r²SCAN": 1.85, "PBEsol": 1.76, "RPBE": 1.72, "optB86b-vdW": 1.77}, {"member": "NiSi₂ (Ni site)", "r²SCAN": 2.91, "PBEsol": 2.58, "RPBE": 2.39, "optB86b-vdW": 2.49}, {"member": "Ni₃Si (Ni site)", "r²SCAN": 1.52, "PBEsol": 1.37, "RPBE": 1.33, "optB86b-vdW": 1.35}, {"member": "ZrSi₂ (Zr site)", "r²SCAN": 4.07, "PBEsol": 4.05, "RPBE": 3.8, "optB86b-vdW": 3.96}, {"member": "NbSi₂ (Nb site)", "r²SCAN": 3.82, "PBEsol": 3.36, "RPBE": 3.43, "optB86b-vdW": 3.4}, {"member": "MoSi₂ (Mo site)", "note": "Its own record lists a doubt.", "r²SCAN": 4.3, "PBEsol": 3.82, "RPBE": 3.82, "optB86b-vdW": 3.78}, {"member": "Mo₃Si (Mo site)", "r²SCAN": 2.93, "PBEsol": 2.76, "RPBE": 2.74, "optB86b-vdW": 2.75}, {"member": "CsCl-type RuSi (Ru site)", "note": "Its own record lists a doubt.", "r²SCAN": 4.03, "PBEsol": 3.5, "RPBE": 3.49, "optB86b-vdW": 3.47}, {"member": "RhSi (Rh site)", "r²SCAN": 1.78, "PBEsol": 1.71, "RPBE": 1.69, "optB86b-vdW": 1.63}, {"member": "Pd₂Si (Pd site)", "r²SCAN": 0.96, "PBEsol": 0.88, "RPBE": 0.89, "optB86b-vdW": 0.89}, {"member": "TaSi₂ (Ta site)", "r²SCAN": 4.06, "PBEsol": 3.57, "RPBE": 3.62, "optB86b-vdW": 3.59}, {"member": "WSi₂ (W site)", "note": "Its own record lists a doubt.", "r²SCAN": 4.18, "PBEsol": 3.73, "RPBE": 3.69, "optB86b-vdW": 3.66}, {"member": "IrSi (Ir site)", "r²SCAN": 1.13, "PBEsol": 0.99, "RPBE": 1.03, "optB86b-vdW": 0.94}]}, {"quantity": "the migration barrier of the guest and a vacancy as a pair, along the easiest direction, in eV"}, {"quantity": "the activation energy at a fixed concentration of vacancies, in eV"}, {"quantity": "the binding energy of the lowest pair of the guest and a vacancy, positive where they attract, in eV"}]}